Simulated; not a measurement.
{"formula": "Y2Cu4SnGe3", "space_group": "P-4m2", "property": "band gap", "method": {"name": "HSE06, without phonons or spin–orbit coupling", "program": "dft", "known_error": "In our tests HSE06 closed several narrow gaps, of up to 0.3 eV, and an optical one of 0.75 eV. A zero can also be false where the real crystal has a lower symmetry."}, "notes": ["The remaining notes are on the crystal's structure and ground state.", "r²SCAN puts grey tin, the reference for Sn, about 0.1 eV per atom too far below white tin, the metal (against the real difference in Mehl et al., arXiv:2010.07168). So a metal's formation energy can be about 0.1 eV too high for each Sn atom, as our fit to measured intermetallics also finds, with a wide scatter. That changes its energy above the hull only where elemental Sn is a competing phase."], "values": {"band_gap_eV": 0.0, "band_gap_with_spin_orbit_eV": null}, "structure": {"cell": {"a": 4.096, "c": 10.503}, "sites": [["Y", "2g", 0, 0.5, 0.228], ["Cu", "1a", 0, 0, 0], ["Cu", "1b", 0.5, 0.5, 0], ["Cu", "2g", 0, 0.5, 0.6487], ["Sn", "1c", 0.5, 0.5, 0.5], ["Ge", "1d", 0, 0, 0.5], ["Ge", "2g", 0, 0.5, 0.8714]], "relaxed_in": "r²SCAN", "starting_structure": "a calculated one from the Alexandria database"}, "ground_state": {"method": "r²SCAN", "program": "dft", "energy_above_hull_meV_per_atom": 48, "band_gap_eV": 0.0, "band_gap_with_spin_orbit_eV": 0.0, "magnetic_order": "none"}, "notes_on_the_results": {"notes": ["HSE06 with spin–orbit coupling wasn't run, since so plain a metal would have no gap with it either."]}, "run_times": {"this_property": ["HSE06 single point with band energies (10 atoms, 147 k-points, bands at 8 k-points): 38 s on 16 vCPUs (AMD EPYC)."]}}